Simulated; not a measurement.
{"formula": "TiFe5", "space_group": "Cmmm", "property": "magnetic ground state among collinear orders", "method": {"name": "r²SCAN", "program": "dft", "known_error": "On metals of V to Ni other than oxides and halides in our tests, it told rightly whether a magnet has a net moment or is an antiferromagnet in 82 of 96, made strong magnets' net moments 14% too large on average, and gave moments to 13 of 22 that have no magnetic order. Its competing phases and elements may have used any of our builds. Put on one zero, their energies agreed within 0.13 meV per atom in nine of ten, but about one magnetic run in fifty ended in another state."}, "notes": ["The moments are spins alone, and a site's is that within a sphere whose radius is about 0.4 of its atom's shortest bond.", "A label such as Fe1 counts that element's sites, in the structure's order.", "Moments that are too large can reverse the polarisation's sign, as they do in iron.", "r²SCAN puts the magnetic metals Cr, Fe and Co too low in energy beside many of their compounds, so one that has been made can seem unstable, most of all where that element is among its competing phases.", "In our tests r²SCAN made most magnetic metals' net moments too large, a few by over half. A weak moment can be several times too large, and even a large one may not be real."], "caution": "Some of these results are doubtful; see the notes after them.", "structure": {"cell": {"a": 4.096, "b": 8.834, "c": 4.033}, "sites": [["Ti", "2a", 0, 0, 0], ["Fe", "2c", 0.5, 0, 0.5], ["Fe", "4i", 0, 0.3305, 0], ["Fe", "4j", 0, 0.1721, 0.5]], "relaxed_in": "r²SCAN", "starting_structure": "a calculated one from the Alexandria database"}, "values": {"magnetic_order": "ferrimagnetic", "kind_of_order_is_decided_in_this_method": true, "net_moment_μB_per_formula_unit": 10.46, "magnetisation_T": 1.67, "site_moments_μB": {"Ti": -1.04, "Fe1": 2.63, "Fe2": 2.53, "Fe3": 2.52}, "spin_polarisation_at_fermi_level_percent": -46, "list_of_orders": [{"order": "the ground state's order (spins opposed in none of the Fe2–Fe3 pairs at 2.45 Å, none of the Fe1–Fe2 pairs at 2.51 Å, all of the Fe3–Ti pairs at 2.52 Å and none of the Fe1–Fe3 pairs at 2.55 Å)", "energy_meV_per_magnetic_atom": 0}, {"order": "spins opposed in half of the Fe2–Fe3 pairs at 2.45 Å, half of the Fe1–Fe2 pairs at 2.51 Å, half of the Fe3–Ti pairs at 2.52 Å and none of the Fe1–Fe3 pairs at 2.55 Å (0.4 μB on Ti)", "energy_meV_per_magnetic_atom": 191}, {"order": "spins opposed in none of the Fe2–Fe3 pairs at 2.45 Å, all of the Fe1–Fe2 pairs at 2.51 Å, all of the Fe3–Ti pairs at 2.52 Å and all of the Fe1–Fe3 pairs at 2.55 Å", "energy_meV_per_magnetic_atom": 258}, {"order": "spins opposed in all of the Fe2–Fe3 pairs at 2.45 Å, none of the Fe1–Fe2 pairs at 2.51 Å, all of the Fe3–Ti pairs at 2.52 Å and none of the Fe1–Fe3 pairs at 2.55 Å", "energy_meV_per_magnetic_atom": 321}]}, "ground_state": {"method": "r²SCAN", "program": "dft", "energy_above_hull_meV_per_atom": 31}, "notes_on_the_results": {"notes": ["By their coarse meshes of k-points, the list's energies can be several meV off.", "The polarisation is averaged over about 0.1 eV, and is negative since it favours the minority spin.", "This is the lowest state found from 42 collinear starts. The list's distances and energies, per Fe, are from rougher runs with fewer k-points, on the structure relaxed from parallel spins. Some spins of a parallel start turned over by themselves, so there is no relaxed parallel state to compare with. The list leaves out further states, from +326 up."]}}